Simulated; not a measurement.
{"formula": "MnSe", "space_group": "F-43m", "property": "orbital make-up of the electronic states", "method": {"name": "r²SCAN, with Löwdin's projections of the states", "program": "our DFT code", "known_error": "In our tests on 61 crystals, our DFT code and VASP agreed within 0.05 eV on a centre and 1 point on a share nine times in ten, but another choice of orbitals often changes a share by 10 to 60% of itself, and typically moves a centre by 0.1 eV, or by 0.3 for an early metal's d and 0.7 for a metal's p."}, "notes": ["Our DFT code projects the states on free atoms' orbitals, made orthogonal by Löwdin's method, and our own script averages over energy, so counts and shares are approximate.", "A shell's centre is the mean energy of the middle 80% of its filled states, over all its element's atoms, and its marks are the means around their 10% and 90% points. Its count includes its share of the bonds, so a formally empty shell has one too.", "Energies are from the valence-band top, and states are counted down to −12 eV, or −17 for Se 4p. A shell may have gaps between its marks, so its centre is a mean and needn't be a level. Weight in a distant band can pull a mark far out, and the centre too.", "The shares of the highest filled and the lowest empty state are means over any states that are degenerate with them. Those within 0.3 eV can differ, since a flatter band nearby can outweigh that state.", "The rest of the states lies in shells that aren't named, such as most elements' outer s, or in no orbital, as between the atoms. Most metals' empty p shells aren't projected on, so their neighbours' counts and shares take in part of that weight.", "These states are calculated without spin–orbit coupling, which would split Se 4p.", "The remaining notes are on the crystal's structure and ground state.", "r²SCAN can choose the wrong magnetic order, or give one to a crystal that really has none."], "caution": "The crystal's structure or ground state is in some doubt; see the notes after the results.", "structure": {"cell": {"a": 5.841}, "sites": [["Mn", "4a", 0, 0, 0], ["Se", "4c", 0.25, 0.25, 0.25]], "relaxed_in": "r²SCAN", "starting_structure": "a measured one from the Crystallography Open Database"}, "values": {"filled_shells": {"Mn 3d": {"electrons_per_atom": 5.3, "centre_eV": -2.36, "lower_mark_eV": -3.6, "upper_mark_eV": -0.6}, "Se 4p": {"electrons_per_atom": 5.1, "centre_eV": -2.4, "lower_mark_eV": -3.9, "upper_mark_eV": -0.4}}, "shares_within_0.3_eV_of_the_valence_band_top_percent": {"Se 4p": 56, "Mn 3d": 40, "the rest": 4}, "shares_within_0.3_eV_of_the_conduction_band_bottom_percent": {"Mn 3d": 76, "Se 4p": 2, "the rest": 23}, "shares_of_the_highest_filled_state_percent": {"Se 4p": 57, "Mn 3d": 40, "the rest": 3}, "shares_of_the_lowest_empty_state_percent": {"Mn 3d": 71, "Se 4p": 1, "the rest": 29}}, "ground_state": {"method": "r²SCAN", "program": "our DFT code", "energy_above_hull_meV_per_atom": 0, "magnetic_order": "antiferromagnetic"}, "notes_on_the_results": {"notes": ["The remaining notes are on the crystal's structure and ground state.", "In its magnetic order, a distortion strains the crystal by up to 0.4%, which is averaged out in the structure that is given.", "Without a U, the gap in r²SCAN of a compound with moments on an open d shell can be several times too narrow."]}, "run_times": {"this_property": ["Our DFT code, r²SCAN single point with density of states (8 atoms, 5×5×5 k-mesh, 11×11×11 k-mesh for the density of states, spin-polarised): 41 s on 16 vCPUs (AMD EPYC)."]}}